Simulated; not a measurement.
{"formula": "Ca2RhN2", "space_group": "I4/mmm", "property": "a calculation that gave no result", "of": {"calculation": "magnetocrystalline anisotropy", "settings": {"functional": "r2SCAN", "self-consistent": false}}, "method": {"name": "magnetocrystalline anisotropy, for the crystal as relaxed in r²SCAN", "program": "dft"}, "notes": ["The remaining notes are on the crystal's structure and ground state.", "r²SCAN can give a metal moments that are too large, or that the real one lacks, and can choose the wrong order."], "caution": "The crystal's structure or ground state is in some doubt; see the notes after the results.", "structure": {"cell": {"a": 3.581, "c": 12.352}, "sites": [["Ca", "4e", 0, 0, 0.3491], ["Rh", "2a", 0, 0, 0], ["N", "4e", 0, 0, 0.1507]], "relaxed_in": "r²SCAN", "starting_structure": "a calculated one, made by putting other elements into a structure from the Materials Project or the Crystallography Open Database and relaxing it with the learned potential PET-OMat"}, "ground_state": {"method": "r²SCAN", "program": "dft", "energy_above_hull_meV_per_atom": 55, "magnetic_order": "antiferromagnetic"}, "notes_on_the_results": {"notes": ["The anisotropy is not settled, since the spins' response to spin–orbit coupling could not be solved.", "The remaining notes are on the crystal's structure and ground state.", "The Rh ions lie on a symmetry axis and, by a rough count from the net moment, may have their d level partly filled. Uniform strains that split it led to no clearly lower state, but no run started from a Jahn–Teller distortion that alternates from ion to ion. So r²SCAN could have missed a gap that needs such a distortion, or an order of the orbitals or charges.", "The ground state leaves out spin–orbit coupling, which is strong on Rh, and can change or remove the moments, and with them the order and any gap."]}, "run_times": {"this_calculation": ["r²SCAN single point with force-theorem magnetic anisotropy, stopped by an error (10 atoms, 363 k-points, spin-polarised): 24 s on 16 vCPUs (AMD EPYC)."]}}